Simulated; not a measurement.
{"material": "PtGa₂ on BAs(001)", "family": "semiconductors under one contact", "design": {"semiconductor": "BAs", "face": "(001)", "contact": "PtGa2"}, "name": "PtGa₂ on BAs(001)", "semiconductor": "BAs", "semiconductor_face": "(001)", "contact": "PtGa2", "contact_structure": "fluorite type", "contact_space_group": "Fm-3m", "spin": "none, so any magnetic order is left out", "terminating_element": null, "segregated_element": null, "method": "Periodic cells of alternating semiconductor and contact, each with two interfaces and its own orientation of the contact, which takes the strain. The learned potential PET-MAD chose each cell's endings and arrangement. Our DFT code then relaxed all but the semiconductor's middle in r²SCAN (PAW, 480 eV). A barrier joins r²SCAN's Fermi level to the bulk's HSE06 band edges through the electrostatic potential in that middle, with spin–orbit coupling in the valence edge. It and the interface energy are means of the cell's two interfaces. The interface energy is against the bulk semiconductor and the strained contact, whose strain energy is the learned potential's, at the chemical potentials given, which are in the middle of any range that is left free, and against the pure element for any added atoms. That with no reservoir has each cell at the potentials that favour it least, of those that the two crystals allow. A relaxation has settled once its forces are under 0.12 eV/Å and the next step promises under 0.03 eV, or once they are under 0.35 eV/Å and two steps have gained under 0.03 eV.", "check_against_measurements": {"summary": "The calculated electron barriers were compared with 84 published values, for cleanly laid metals and a few silicides on 16 semiconductors, and their difference between two semiconductors under one contact was 0.42 eV off (root mean square), or 0.38 eV without two partly finished cases. Diamond, SiC, GaN and ZnO were then set aside, as their barriers had been 0.6 to 1.2 eV off in separate checks of changing the contact, and on the other eleven it was 0.30 eV off, against 0.58 eV for predicting none, with barriers that were 0.16 eV too low on average, and nearly 0.4 eV on ZnS, ZnTe and CdTe. The difference between two contacts on one III–V crystal was worse than predicting none, and so was that between two nitrides or other such compounds on Si or Ge. On Ge, counting a later comparison, six of the seven contacts that were calculated under 0.35 eV measure 0.49 to 0.60. The ordered alloys, InAs, GaSb, AlSb, AlP, BP, BAs, BeTe, CdSe, the polar faces of CdS, compound contacts on any of these but Si and Ge, hole barriers, interface energies and the effect of changing the face are unchecked.", "properties": {"electron barrier": {"bar": "missed, with an error in a change of 0.42 eV, against a bar of 0.40 and 1.50 for predicting no change, once two partly finished cases are counted", "least_change_taken_as_resolved": "0.45 eV"}}, "failed": {"a barrier's change between two contacts on one III–V crystal": "an error in a change of 0.22 eV, against a bar of 0.40 and 0.17 for predicting no change", "a barrier's change between two nitrides or other such compounds on Si or Ge": "an error in a change of 0.36 eV, against a bar of 0.40 and 0.26 for predicting no change"}}, "notes": ["arsenic's chemical potential is against its layers as r²SCAN relaxed them, which lie much further apart than in grey arsenic", "every interface is clean and at 0 K; the search lets the outer 3 to 4 Å of each crystal mix, which for a reactive metal can take up most or all of the contact, as that may be only 11 Å thick", "the search is short and can miss the lowest arrangement, and the barriers have no image lowering or band bending", "the k-mesh is shifted to leave out the zone's centre, so states at a band's very edge aren't sampled; a negative barrier means that the Fermi level lies in the band, and its size is rough", "VASP supplied the band edges' small steps from the k-mesh to the true extrema, and the spin–orbit shift"], "caution": "Some of these results are doubtful; see the notes after them.", "electron_barrier_eV": 1.38, "hole_barrier_eV": 0.38, "hse06_band_gap_eV": 1.76, "interface_energy_J_per_m2": 0.88, "interface_energy_with_no_reservoir_J_per_m2": 1.09, "values_are": "means over the cells", "cells_without_a_result": 0, "barrier_standard_error_eV": 0.1, "barrier_standard_error_is": "from the 0.14 eV by which such a contact's cells usually scatter", "chemical_potentials_against_the_elements_eV": {"B": -0.1, "As": -0.1, "Pt": -0.95, "Ga": -0.47}, "cells": [{"contact_face": "(111)", "contact_strains_percent": [-3.2, -6.9], "area_angstrom2": 68.7, "formula": "As66B60Ga36Pt20", "electron_barrier_eV": 1.4, "hole_barrier_eV": 0.36, "interface_energy_J_per_m2": 0.89, "k_mesh": [4, 4, 1], "largest_force_eV_per_angstrom": 0.115, "relaxation_settled": true, "thickest_mixed_layer_angstrom": 0.0, "contact_atoms": 56, "contact_atoms_over_3.6_angstrom_from_the_semiconductors": 40, "structure_from_the_learned_potential": {"lattice_angstrom": [[-6.769, 0.0, 0.0], [-3.384, -10.154, 0.0], [0.67, -3.364, 40.032]], "species": ["Ga", "Ga", "Ga", "Ga", "Ga", "Pt", "Pt", "Pt", "Pt", "Pt", "Ga", "Ga", "Ga", "Ga", "As", "As", "As", "As", "As", "As", "B", "B", "B", "B", "B", "B", "As", "As", "As", "As", "As", "As", "B", "B", "B", "B", "B", "B", "As", "As", "As", "As", "As", "As", "B", "B", "B", "B", "B", "B", "As", "As", "As", "As", "As", "As", "B", "B", "B", "B", "B", "B", "As", "As", "As", "As", "As", "As", "B", "B", "B", "B", "B", "B", "As", "As", "As", "As", "As", "As", "B", "B", "B", "B", "B", "B", "As", "As", "As", "As", "As", "As", "B", "B", "B", "B", "B", "B", "As", "As", "As", "As", "As", "As", "B", "B", "B", "B", "B", "B", "As", "As", "As", "As", "As", "As", "B", "B", "B", "B", "B", "B", "As", "As", "As", "As", "As", "As", "B", "B", "B", "B", "B", "B", "As", "As", "As", "As", "As", "As", "Ga", "Ga", "Pt", "Pt", "Pt", "Pt", "Pt", "Ga", "Ga", "Ga", "Ga", "Ga", "Ga", "Ga", "Ga", "Ga", "Ga", "Pt", "Pt", "Pt", "Pt", "Pt", "Ga", "Ga", "Ga", "Ga", "Ga", "Ga", "Ga", "Ga", "Ga", "Ga", "Pt", "Pt", "Pt", "Pt", "Pt", "Ga", "Ga", "Ga", "Ga", "Ga"], "cartesian_positions_angstrom": [[-3.28, -3.941, -15.135], [-6.657, -9.604, -15.138], [-6.996, -1.692, -15.171], [-6.589, -5.608, -14.948], [-3.19, -7.943, -14.947], [-2.737, -1.696, -14.34], [-5.494, -7.679, -13.898], [-2.123, -5.858, -13.89], [-5.408, -0.183, -13.94], [-5.409, -3.202, -13.934], [-4.517, -9.949, -13.483], [-7.902, -3.59, -13.485], [-7.868, -8.155, -13.214], [-4.496, -5.378, -13.203], [-8.498, -6.683, -11.435], [-5.113, -6.863, -11.433], [-5.1, -2.946, -11.381], [-5.1, -0.428, -11.382], [-1.662, -2.923, -11.213], [-1.661, -0.454, -11.211], [-3.406, -6.835, -10.261], [-6.791, -6.7, -10.263], [-3.408, -3.304, -10.174], [-3.41, -0.076, -10.174], [-6.736, -0.098, -10.102], [-6.736, -3.282, -10.102], [-3.404, -5.082, -9.066], [-6.788, -8.45, -9.064], [-6.757, -5.045, -9.021], [-3.373, -8.489, -9.018], [-3.404, -1.689, -8.867], [-6.733, -1.69, -8.815], [-1.702, -5.066, -7.834], [-5.087, -8.466, -7.832], [-5.072, -5.068, -7.814], [-8.456, -8.466, -7.812], [-1.696, -1.691, -7.701], [-5.06, -1.691, -7.662], [-8.461, -6.762, -6.62], [-5.077, -6.77, -6.62], [-1.7, -3.407, -6.569], [-5.085, -10.127, -6.57], [-8.452, -10.124, -6.55], [-5.067, -3.41, -6.55], [-6.769, -6.766, -5.409], [-6.771, -3.402, -5.375], [-3.385, -6.77, -5.409], [-3.381, -3.402, -5.364], [-3.381, 0.02, -5.364], [-6.772, 0.02, -5.376], [-6.769, -5.086, -4.188], [-6.77, -1.69, -4.194], [-3.383, -5.089, -4.185], [-3.382, -1.691, -4.188], [-6.768, -8.446, -4.185], [-3.385, -8.45, -4.188], [-5.077, -8.461, -2.992], [-5.077, -5.077, -2.992], [-8.461, -8.461, -2.992], [-8.461, -5.077, -2.992], [-1.692, -1.692, -2.992], [-5.077, -1.692, -2.992], [-5.077, -6.769, -1.795], [-5.077, -3.384, -1.795], [-8.461, -6.769, -1.795], [-1.692, -3.384, -1.795], [-5.077, -10.154, -1.795], [-8.461, -10.154, -1.795], [-6.769, 0.0, -0.598], [-3.384, -6.769, -0.598], [-3.384, 0.0, -0.598], [-6.769, -6.769, -0.598], [-6.769, -3.384, -0.598], [-3.384, -3.384, -0.598], [-3.384, -8.461, 0.598], [-3.384, -5.077, 0.598], [-6.769, -8.461, 0.598], [-6.769, -5.077, 0.598], [-6.769, -1.692, 0.598], [-3.384, -1.692, 0.598], [-5.077, -1.692, 1.795], [-8.461, -8.461, 1.795], [-1.692, -1.692, 1.795], [-5.077, -8.461, 1.795], [-5.077, -5.077, 1.795], [-8.461, -5.077, 1.795], [-5.077, 0.0, 2.992], [-8.461, -6.769, 2.992], [-1.692, 0.0, 2.992], [-5.077, -6.769, 2.992], [-5.077, -3.384, 2.992], [-1.692, -3.384, 2.992], [-3.385, -3.386, 4.188], [-3.385, 0.003, 4.184], [-6.77, -3.387, 4.189], [-6.77, -0.007, 4.187], [-3.384, -6.774, 4.188], [-6.77, -6.766, 4.19], [-3.384, -1.687, 5.377], [-6.77, -8.458, 5.381], [-6.77, -1.698, 5.386], [-3.384, -8.471, 5.38], [-3.382, -5.082, 5.382], [-6.773, -5.073, 5.392], [-5.077, -8.473, 6.573], [-5.071, -1.687, 6.574], [-5.072, -5.079, 6.577], [-1.7, -1.697, 6.58], [-8.463, -8.462, 6.578], [-1.7, -5.079, 6.594], [-5.076, -6.782, 7.762], [-5.051, -3.376, 7.764], [-8.455, -10.148, 7.776], [-1.699, -0.011, 7.777], [-8.474, -6.779, 7.787], [-1.713, -3.379, 7.792], [-6.748, -3.371, 8.911], [-3.384, -10.116, 8.958], [-6.76, -6.825, 8.954], [-3.385, -0.048, 8.985], [-3.411, -6.745, 8.985], [-3.401, -3.377, 9.04], [-6.746, -5.086, 10.046], [-6.738, -1.668, 10.094], [-3.421, -8.408, 10.185], [-6.767, -8.55, 10.182], [-3.42, -5.077, 10.246], [-3.395, -1.689, 10.286], [-8.385, -5.082, 11.265], [-8.483, -8.488, 11.338], [-1.593, -1.673, 11.334], [-5.184, -5.087, 11.403], [-5.102, -8.49, 11.45], [-5.158, -1.67, 11.457], [-8.063, -6.76, 12.392], [-1.281, -3.408, 12.394], [-5.504, -6.779, 12.622], [-5.509, -3.395, 12.62], [-1.294, -0.058, 12.63], [-8.87, -10.084, 12.641], [-2.42, -3.152, 14.516], [-2.375, -6.942, 14.538], [-4.854, -6.584, 15.026], [-4.89, -3.567, 15.03], [-8.361, -9.332, 15.064], [-1.72, -0.752, 15.082], [-7.48, -5.044, 15.414], [-4.044, -1.291, 15.897], [-3.964, -8.868, 15.884], [-6.958, -7.489, 16.034], [-6.996, -2.581, 15.996], [-3.219, -5.06, 16.194], [-4.75, -3.284, 17.573], [-1.656, -0.927, 17.612], [-8.356, -9.17, 17.613], [-4.721, -6.87, 17.58], [-7.892, -5.034, 17.887], [-3.468, -5.062, 18.781], [-6.963, -2.837, 18.643], [-3.977, -1.137, 18.647], [-3.924, -9.011, 18.635], [-6.958, -7.226, 18.659], [-6.152, -0.803, 19.829], [-6.148, -9.307, 19.774], [-2.522, -7.192, 19.74], [-5.874, -5.046, 19.705], [-2.524, -2.925, 19.733], [-3.646, -5.058, 21.346], [-7.055, -3.02, 21.251], [-3.791, -0.973, 21.326], [-3.802, -9.133, 21.329], [-7.054, -7.095, 21.256], [-2.596, -7.214, 22.359], [-6.016, -5.054, 22.301], [-2.592, -2.899, 22.356], [-6.034, -1.049, 22.457], [-6.04, -9.07, 22.447], [-4.897, -3.113, 23.448], [-1.506, -0.871, 23.522], [-8.279, -9.241, 23.525], [-4.905, -7.002, 23.449], [-8.388, -5.057, 23.175]]}, "structure_relaxed_in_r2scan": {"lattice_angstrom": [[-6.769, 0.0, 0.0], [-3.384, -10.154, 0.0], [0.709, -3.377, 40.085]], "species": ["Ga", "Ga", "Ga", "Ga", "Ga", "Pt", "Pt", "Pt", "Pt", "Pt", "Ga", "Ga", "Ga", "Ga", "As", "As", "As", "As", "As", "As", "B", "B", "B", "B", "B", "B", "As", "As", "As", "As", "As", "As", "B", "B", "B", "B", "B", "B", "As", "As", "As", "As", "As", "As", "B", "B", "B", "B", "B", "B", "As", "As", "As", "As", "As", "As", "B", "B", "B", "B", "B", "B", "As", "As", "As", "As", "As", "As", "B", "B", "B", "B", "B", "B", "As", "As", "As", "As", "As", "As", "B", "B", "B", "B", "B", "B", "As", "As", "As", "As", "As", "As", "B", "B", "B", "B", "B", "B", "As", "As", "As", "As", "As", "As", "B", "B", "B", "B", "B", "B", "As", "As", "As", "As", "As", "As", "B", "B", "B", "B", "B", "B", "As", "As", "As", "As", "As", "As", "B", "B", "B", "B", "B", "B", "As", "As", "As", "As", "As", "As", "Ga", "Ga", "Pt", "Pt", "Pt", "Pt", "Pt", "Ga", "Ga", "Ga", "Ga", "Ga", "Ga", "Ga", "Ga", "Ga", "Ga", "Pt", "Pt", "Pt", "Pt", "Pt", "Ga", "Ga", "Ga", "Ga", "Ga", "Ga", "Ga", "Ga", "Ga", "Ga", "Pt", "Pt", "Pt", "Pt", "Pt", "Ga", "Ga", "Ga", "Ga", "Ga"], "cartesian_positions_angstrom": [[-3.309, -3.934, -15.165], [-6.694, -9.593, -15.165], [-7.067, -1.686, -15.18], [-6.568, -5.597, -14.993], [-3.177, -7.943, -14.992], [-2.78, -1.685, -14.372], [-5.502, -7.676, -13.956], [-2.133, -5.851, -13.956], [-5.427, -0.196, -13.933], [-5.427, -3.163, -13.931], [-4.538, -9.94, -13.496], [-7.926, -3.586, -13.504], [-7.898, -8.149, -13.224], [-4.525, -5.367, -13.224], [-8.485, -6.671, -11.433], [-5.099, -6.866, -11.436], [-5.098, -2.954, -11.375], [-5.096, -0.428, -11.378], [-1.648, -2.955, -11.211], [-1.649, -0.436, -11.212], [-3.398, -6.83, -10.256], [-6.782, -6.709, -10.256], [-3.408, -3.313, -10.182], [-3.408, -0.073, -10.182], [-6.727, -0.095, -10.106], [-6.727, -3.289, -10.103], [-3.399, -5.078, -9.06], [-6.783, -8.46, -9.061], [-6.752, -5.046, -9.021], [-3.369, -8.492, -9.021], [-3.401, -1.692, -8.877], [-6.728, -1.692, -8.824], [-1.696, -5.068, -7.831], [-5.082, -8.472, -7.83], [-5.068, -5.067, -7.81], [-8.452, -8.472, -7.812], [-1.692, -1.691, -7.709], [-5.056, -1.692, -7.666], [-8.459, -6.767, -6.624], [-5.074, -6.772, -6.624], [-1.698, -3.406, -6.572], [-5.082, -10.132, -6.571], [-8.449, -10.128, -6.552], [-5.065, -3.41, -6.552], [-6.767, -6.767, -5.411], [-6.77, -3.401, -5.377], [-3.382, -6.772, -5.41], [-3.379, -3.402, -5.365], [-3.379, 0.017, -5.364], [-6.769, 0.016, -5.376], [-6.769, -5.086, -4.19], [-6.77, -1.692, -4.193], [-3.383, -5.089, -4.187], [-3.382, -1.692, -4.187], [-6.767, -8.449, -4.187], [-3.385, -8.452, -4.189], [-5.077, -8.461, -2.992], [-5.077, -5.077, -2.992], [-8.461, -8.461, -2.992], [-8.461, -5.077, -2.992], [-1.692, -1.692, -2.992], [-5.077, -1.692, -2.992], [-5.077, -6.769, -1.795], [-5.077, -3.384, -1.795], [-8.461, -6.769, -1.795], [-1.692, -3.384, -1.795], [-5.077, -10.154, -1.795], [-8.461, -10.154, -1.795], [-6.769, 0.0, -0.598], [-3.384, -6.769, -0.598], [-3.384, 0.0, -0.598], [-6.769, -6.769, -0.598], [-6.769, -3.384, -0.598], [-3.384, -3.384, -0.598], [-3.384, -8.461, 0.598], [-3.384, -5.077, 0.598], [-6.769, -8.461, 0.598], [-6.769, -5.077, 0.598], [-6.769, -1.692, 0.598], [-3.384, -1.692, 0.598], [-5.077, -1.692, 1.795], [-8.461, -8.461, 1.795], [-1.692, -1.692, 1.795], [-5.077, -8.461, 1.795], [-5.077, -5.077, 1.795], [-8.461, -5.077, 1.795], [-5.077, 0.0, 2.992], [-8.461, -6.769, 2.992], [-1.692, 0.0, 2.992], [-5.077, -6.769, 2.992], [-5.077, -3.384, 2.992], [-1.692, -3.384, 2.992], [-3.384, -3.385, 4.19], [-3.385, 0.004, 4.186], [-6.77, -3.385, 4.189], [-6.77, -0.006, 4.188], [-3.384, -6.773, 4.188], [-6.77, -6.764, 4.191], [-3.385, -1.685, 5.379], [-6.772, -8.455, 5.383], [-6.771, -1.698, 5.387], [-3.386, -8.47, 5.382], [-3.384, -5.082, 5.384], [-6.773, -5.071, 5.391], [-5.079, -8.47, 6.577], [-5.073, -1.685, 6.577], [-5.073, -5.076, 6.578], [-1.7, -1.696, 6.581], [-8.465, -8.458, 6.581], [-1.7, -5.076, 6.595], [-5.078, -6.778, 7.764], [-5.055, -3.375, 7.765], [-8.46, -10.146, 7.776], [-1.7, -0.01, 7.777], [-8.475, -6.775, 7.79], [-1.714, -3.378, 7.792], [-6.75, -3.368, 8.914], [-3.388, -10.113, 8.96], [-6.76, -6.819, 8.956], [-3.389, -0.045, 8.981], [-3.414, -6.74, 8.988], [-3.404, -3.376, 9.038], [-6.753, -5.081, 10.052], [-6.741, -1.664, 10.098], [-3.422, -8.409, 10.184], [-6.767, -8.546, 10.174], [-3.426, -5.072, 10.242], [-3.396, -1.688, 10.27], [-8.394, -5.077, 11.27], [-8.48, -8.486, 11.331], [-1.6, -1.664, 11.33], [-5.195, -5.08, 11.408], [-5.103, -8.487, 11.453], [-5.156, -1.664, 11.455], [-8.095, -6.765, 12.389], [-1.309, -3.393, 12.394], [-5.523, -6.775, 12.607], [-5.528, -3.387, 12.61], [-1.291, -0.055, 12.632], [-8.86, -10.081, 12.632], [-2.401, -3.178, 14.557], [-2.386, -6.924, 14.564], [-4.869, -6.617, 15.029], [-4.886, -3.507, 15.041], [-8.369, -9.334, 15.068], [-1.645, -0.769, 15.078], [-7.498, -5.045, 15.411], [-3.947, -1.259, 15.93], [-3.917, -8.858, 15.929], [-6.993, -7.468, 16.049], [-7.001, -2.628, 16.043], [-3.286, -5.059, 16.194], [-4.785, -3.199, 17.613], [-1.527, -0.927, 17.613], [-8.258, -9.183, 17.617], [-4.778, -6.911, 17.6], [-7.958, -5.076, 17.865], [-3.548, -5.062, 18.786], [-7.048, -2.894, 18.669], [-3.816, -1.093, 18.621], [-3.798, -9.021, 18.6], [-7.014, -7.225, 18.685], [-6.061, -0.893, 19.781], [-6.032, -9.23, 19.779], [-2.558, -7.148, 19.786], [-5.948, -5.047, 19.696], [-2.59, -2.968, 19.788], [-3.706, -5.078, 21.339], [-7.124, -3.007, 21.267], [-3.693, -0.888, 21.294], [-3.688, -9.215, 21.275], [-7.089, -7.137, 21.269], [-2.657, -7.229, 22.389], [-6.072, -5.059, 22.301], [-2.693, -2.899, 22.387], [-5.94, -1.101, 22.442], [-5.913, -9.03, 22.454], [-4.937, -3.165, 23.524], [-1.465, -0.91, 23.492], [-8.227, -9.219, 23.497], [-4.924, -6.95, 23.515], [-8.441, -5.051, 23.19]]}}, {"contact_face": "(110)", "contact_strains_percent": [-1.2, -6.9], "area_angstrom2": 68.7, "formula": "As60B54Ga35Pt18", "electron_barrier_eV": 1.36, "hole_barrier_eV": 0.4, "interface_energy_J_per_m2": 0.87, "rough_electron_barriers_at_the_semiconductors_upper_and_lower_faces_from_the_field_in_its_middle_eV": [1.27, 1.45], "k_mesh": [4, 4, 1], "largest_force_eV_per_angstrom": 0.114, "relaxation_settled": true, "thickest_mixed_layer_angstrom": 0.0, "contact_atoms": 53, "contact_atoms_over_3.6_angstrom_from_the_semiconductors": 36, "structure_from_the_learned_potential": {"lattice_angstrom": [[6.769, 0.0, 0.0], [0.0, 10.154, 0.0], [-0.094, -2.234, 36.907]], "species": ["Ga", "Ga", "Ga", "Ga", "Ga", "Ga", "Pt", "Pt", "Pt", "Pt", "Pt", "Ga", "Pt", "Ga", "Ga", "Ga", "Ga", "As", "As", "As", "As", "As", "As", "B", "B", "B", "B", "B", "B", "As", "As", "As", "As", "As", "As", "B", "B", "B", "B", "B", "B", "As", "As", "As", "As", "As", "As", "B", "B", "B", "B", "B", "B", "As", "As", "As", "As", "As", "As", "B", "B", "B", "B", "B", "B", "As", "As", "As", "As", "As", "As", "B", "B", "B", "B", "B", "B", "As", "As", "As", "As", "As", "As", "B", "B", "B", "B", "B", "B", "As", "As", "As", "As", "As", "As", "B", "B", "B", "B", "B", "B", "As", "As", "As", "As", "As", "As", "B", "B", "B", "B", "B", "B", "As", "As", "As", "As", "As", "As", "B", "B", "B", "B", "B", "B", "As", "As", "As", "As", "As", "As", "Pt", "Pt", "Pt", "Ga", "Ga", "Ga", "Ga", "Ga", "Ga", "Pt", "Ga", "Ga", "Ga", "Ga", "Pt", "Pt", "Ga", "Ga", "Ga", "Ga", "Ga", "Pt", "Pt", "Pt", "Ga", "Ga", "Ga", "Ga", "Ga", "Ga", "Pt", "Pt", "Pt", "Ga", "Ga", "Ga"], "cartesian_positions_angstrom": [[1.405, 1.34, -15.918], [0.923, 6.434, -15.815], [5.505, 4.847, -15.926], [3.497, 3.072, -15.779], [6.132, 9.857, -15.737], [2.852, 8.369, -15.329], [3.75, 0.5, -15.616], [5.251, 7.46, -15.819], [1.009, 3.829, -15.541], [1.218, 10.002, -13.861], [4.935, 3.665, -13.76], [4.286, 6.272, -13.766], [1.785, 7.024, -13.585], [0.505, 2.282, -13.511], [2.312, 4.572, -13.503], [4.727, 1.164, -13.444], [6.268, 8.206, -13.523], [5.102, 9.872, -11.495], [1.684, 3.366, -11.438], [1.694, 9.725, -11.377], [5.086, 3.891, -11.319], [1.706, 7.197, -11.189], [5.061, 6.42, -11.267], [3.435, 10.047, -10.248], [6.75, 10.112, -10.239], [3.37, 3.407, -10.224], [0.031, 3.494, -10.211], [6.756, 6.798, -10.094], [3.395, 6.77, -10.073], [3.42, 1.66, -9.088], [0.003, 1.709, -9.087], [3.326, 5.06, -8.933], [6.714, 8.492, -8.924], [0.038, 5.104, -8.919], [3.426, 8.461, -8.911], [1.704, 1.69, -7.864], [5.092, 1.685, -7.841], [5.067, 5.077, -7.772], [1.685, 8.464, -7.768], [5.075, 8.479, -7.701], [1.688, 5.078, -7.709], [5.08, 3.367, -6.605], [1.694, 0.022, -6.603], [1.697, 3.358, -6.591], [5.08, 0.032, -6.572], [5.073, 6.767, -6.556], [1.69, 6.779, -6.551], [3.382, 0.02, -5.388], [3.39, 3.373, -5.394], [3.383, 6.774, -5.366], [0.006, 0.017, -5.387], [0.0, 3.368, -5.395], [-0.003, 6.769, -5.366], [3.384, 1.697, -4.183], [3.384, 5.072, -4.19], [3.385, 8.473, -4.188], [0.002, 1.694, -4.183], [0.002, 5.068, -4.191], [0.001, 8.47, -4.189], [5.077, 8.461, -2.992], [5.077, 1.692, -2.992], [5.077, 5.077, -2.992], [1.692, 8.461, -2.992], [1.692, 1.692, -2.992], [1.692, 5.077, -2.992], [5.077, 0.0, -1.795], [5.077, 3.384, -1.795], [5.077, 6.769, -1.795], [1.692, 0.0, -1.795], [1.692, 3.384, -1.795], [1.692, 6.769, -1.795], [0.0, 6.769, -0.598], [0.0, 0.0, -0.598], [0.0, 3.384, -0.598], [3.384, 6.769, -0.598], [3.384, 0.0, -0.598], [3.384, 3.384, -0.598], [0.0, 8.461, 0.598], [0.0, 1.692, 0.598], [0.0, 5.077, 0.598], [3.384, 8.461, 0.598], [3.384, 1.692, 0.598], [3.384, 5.077, 0.598], [1.692, 5.077, 1.795], [1.692, 8.461, 1.795], [1.692, 1.692, 1.795], [5.077, 5.077, 1.795], [5.077, 8.461, 1.795], [5.077, 1.692, 1.795], [1.692, 6.769, 2.992], [1.692, 0.0, 2.992], [1.692, 3.384, 2.992], [5.077, 6.769, 2.992], [5.077, 0.0, 2.992], [5.077, 3.384, 2.992], [3.397, 3.381, 4.186], [3.392, 6.77, 4.187], [3.397, 0.001, 4.184], [-0.014, 3.38, 4.185], [-0.009, 6.766, 4.188], [-0.014, -0.0, 4.188], [3.409, 5.074, 5.378], [3.395, 8.469, 5.381], [3.403, 1.689, 5.386], [-0.012, 5.067, 5.38], [-0.026, 8.462, 5.382], [-0.02, 1.693, 5.389], [1.683, 8.478, 6.526], [1.702, 5.055, 6.524], [1.693, 1.691, 6.533], [5.065, 8.456, 6.625], [5.083, 5.077, 6.622], [5.074, 1.692, 6.645], [1.693, 6.765, 7.651], [1.714, 3.364, 7.72], [1.668, 0.019, 7.72], [5.085, 3.406, 7.86], [5.073, 6.766, 7.855], [5.06, 10.132, 7.859], [0.088, 6.788, 8.931], [3.291, 6.736, 8.945], [0.083, 3.383, 8.97], [3.294, 10.148, 8.978], [3.344, 3.386, 9.027], [0.032, 10.15, 9.019], [0.367, 5.105, 10.092], [3.011, 8.424, 10.102], [0.445, 8.445, 10.149], [2.928, 5.086, 10.177], [0.104, 1.718, 10.189], [3.276, 1.666, 10.196], [1.686, 1.708, 12.165], [6.249, 5.083, 12.373], [3.828, 8.413, 12.408], [6.204, 7.61, 12.428], [3.876, 5.89, 12.52], [6.048, 2.591, 12.421], [4.057, 0.727, 12.434], [1.571, 9.444, 12.646], [1.736, 4.12, 12.714], [5.041, 1.648, 14.512], [0.619, 0.908, 14.636], [2.676, 2.48, 14.664], [5.122, 4.193, 14.479], [4.859, 9.22, 14.617], [0.477, 8.49, 14.62], [2.776, 5.03, 14.77], [0.39, 5.943, 14.654], [2.802, 7.54, 14.611], [3.832, 0.759, 16.545], [6.069, 7.554, 16.686], [1.489, 4.255, 16.883], [3.715, 8.446, 16.849], [5.872, 5.036, 16.738], [1.554, 1.734, 16.976], [1.352, 9.361, 16.855], [3.533, 5.964, 17.014], [5.897, 2.494, 16.795], [0.062, 0.881, 18.975], [2.521, 7.636, 18.996], [4.639, 4.192, 18.802], [0.128, 8.49, 18.89], [2.347, 5.141, 19.206], [4.387, 1.689, 18.807], [4.562, 9.338, 19.104], [-0.045, 5.951, 19.009], [2.112, 2.614, 19.296]]}, "structure_relaxed_in_r2scan": {"lattice_angstrom": [[6.769, 0.0, 0.0], [0.0, 10.154, 0.0], [-0.046, -2.254, 36.929]], "species": ["Ga", "Ga", "Ga", "Ga", "Ga", "Ga", "Pt", "Pt", "Pt", "Pt", "Pt", "Ga", "Pt", "Ga", "Ga", "Ga", "Ga", "As", "As", "As", "As", "As", "As", "B", "B", "B", "B", "B", "B", "As", "As", "As", "As", "As", "As", "B", "B", "B", "B", "B", "B", "As", "As", "As", "As", "As", "As", "B", "B", "B", "B", "B", "B", "As", "As", "As", "As", "As", "As", "B", "B", "B", "B", "B", "B", "As", "As", "As", "As", "As", "As", "B", "B", "B", "B", "B", "B", "As", "As", "As", "As", "As", "As", "B", "B", "B", "B", "B", "B", "As", "As", "As", "As", "As", "As", "B", "B", "B", "B", "B", "B", "As", "As", "As", "As", "As", "As", "B", "B", "B", "B", "B", "B", "As", "As", "As", "As", "As", "As", "B", "B", "B", "B", "B", "B", "As", "As", "As", "As", "As", "As", "Pt", "Pt", "Pt", "Ga", "Ga", "Ga", "Ga", "Ga", "Ga", "Pt", "Ga", "Ga", "Ga", "Ga", "Pt", "Pt", "Ga", "Ga", "Ga", "Ga", "Ga", "Pt", "Pt", "Pt", "Ga", "Ga", "Ga", "Ga", "Ga", "Ga", "Pt", "Pt", "Pt", "Ga", "Ga", "Ga"], "cartesian_positions_angstrom": [[1.393, 1.366, -15.915], [1.003, 6.455, -15.873], [5.537, 4.864, -15.904], [3.514, 3.122, -15.81], [6.114, 9.893, -15.731], [2.919, 8.38, -15.406], [3.74, 0.577, -15.65], [5.356, 7.432, -15.728], [1.043, 3.86, -15.53], [1.269, 10.032, -13.877], [4.95, 3.657, -13.772], [4.324, 6.296, -13.734], [1.822, 7.052, -13.63], [0.499, 2.278, -13.514], [2.355, 4.597, -13.504], [4.615, 1.194, -13.426], [6.29, 8.29, -13.488], [5.102, 9.88, -11.498], [1.686, 3.373, -11.448], [1.69, 9.731, -11.379], [5.074, 3.846, -11.32], [1.688, 7.169, -11.221], [5.043, 6.415, -11.271], [3.422, 10.044, -10.248], [6.756, 10.115, -10.242], [3.37, 3.383, -10.216], [0.021, 3.477, -10.213], [6.749, 6.79, -10.123], [3.373, 6.756, -10.097], [3.417, 1.649, -9.077], [0.004, 1.701, -9.079], [3.32, 5.051, -8.941], [6.708, 8.481, -8.937], [0.026, 5.098, -8.935], [3.418, 8.448, -8.923], [1.702, 1.681, -7.857], [5.09, 1.68, -7.836], [5.062, 5.074, -7.777], [1.68, 8.457, -7.775], [5.07, 8.467, -7.711], [1.68, 5.074, -7.719], [5.076, 3.367, -6.607], [1.691, 0.011, -6.607], [1.691, 3.353, -6.595], [5.081, 0.021, -6.577], [5.068, 6.759, -6.56], [1.685, 6.775, -6.559], [3.381, 0.014, -5.392], [3.385, 3.37, -5.396], [3.379, 6.77, -5.369], [0.005, 0.01, -5.388], [-0.003, 3.365, -5.395], [-0.006, 6.764, -5.37], [3.383, 1.692, -4.188], [3.382, 5.069, -4.192], [3.384, 8.469, -4.19], [0.0, 1.69, -4.186], [0.001, 5.066, -4.192], [-0.001, 8.464, -4.19], [5.077, 8.461, -2.992], [5.077, 1.692, -2.992], [5.077, 5.077, -2.992], [1.692, 8.461, -2.992], [1.692, 1.692, -2.992], [1.692, 5.077, -2.992], [5.077, 0.0, -1.795], [5.077, 3.384, -1.795], [5.077, 6.769, -1.795], [1.692, 0.0, -1.795], [1.692, 3.384, -1.795], [1.692, 6.769, -1.795], [0.0, 6.769, -0.598], [0.0, 0.0, -0.598], [0.0, 3.384, -0.598], [3.384, 6.769, -0.598], [3.384, 0.0, -0.598], [3.384, 3.384, -0.598], [0.0, 8.461, 0.598], [0.0, 1.692, 0.598], [0.0, 5.077, 0.598], [3.384, 8.461, 0.598], [3.384, 1.692, 0.598], [3.384, 5.077, 0.598], [1.692, 5.077, 1.795], [1.692, 8.461, 1.795], [1.692, 1.692, 1.795], [5.077, 5.077, 1.795], [5.077, 8.461, 1.795], [5.077, 1.692, 1.795], [1.692, 6.769, 2.992], [1.692, 0.0, 2.992], [1.692, 3.384, 2.992], [5.077, 6.769, 2.992], [5.077, 0.0, 2.992], [5.077, 3.384, 2.992], [3.398, 3.381, 4.188], [3.393, 6.769, 4.189], [3.397, 0.001, 4.186], [-0.014, 3.38, 4.186], [-0.01, 6.766, 4.189], [-0.014, 0.001, 4.189], [3.404, 5.071, 5.38], [3.394, 8.468, 5.381], [3.401, 1.689, 5.386], [-0.014, 5.067, 5.38], [-0.024, 8.463, 5.381], [-0.022, 1.693, 5.387], [1.682, 8.476, 6.525], [1.697, 5.054, 6.524], [1.69, 1.69, 6.532], [5.066, 8.456, 6.624], [5.081, 5.076, 6.622], [5.073, 1.691, 6.641], [1.689, 6.764, 7.657], [1.707, 3.361, 7.72], [1.668, 0.017, 7.718], [5.082, 3.396, 7.853], [5.072, 6.765, 7.845], [5.061, 10.139, 7.853], [0.084, 6.782, 8.933], [3.291, 6.74, 8.939], [0.078, 3.383, 8.977], [3.292, 10.149, 8.979], [3.339, 3.387, 9.021], [0.035, 10.146, 9.018], [0.351, 5.101, 10.101], [3.011, 8.424, 10.096], [0.43, 8.444, 10.154], [2.936, 5.084, 10.162], [0.107, 1.712, 10.193], [3.261, 1.668, 10.192], [1.68, 1.704, 12.184], [6.259, 5.098, 12.413], [3.82, 8.394, 12.428], [6.198, 7.603, 12.497], [3.872, 5.878, 12.538], [6.006, 2.616, 12.473], [4.076, 0.717, 12.475], [1.579, 9.417, 12.679], [1.733, 4.132, 12.715], [5.027, 1.665, 14.582], [0.596, 0.892, 14.607], [2.656, 2.462, 14.659], [5.133, 4.227, 14.547], [4.855, 9.227, 14.637], [0.476, 8.48, 14.671], [2.776, 5.015, 14.774], [0.391, 5.936, 14.694], [2.808, 7.537, 14.62], [3.822, 0.771, 16.603], [6.073, 7.574, 16.715], [1.496, 4.236, 16.829], [3.727, 8.428, 16.853], [5.912, 5.076, 16.831], [1.511, 1.72, 16.926], [1.388, 9.349, 16.864], [3.556, 5.937, 17.002], [5.884, 2.536, 16.839], [0.109, 0.906, 18.966], [2.561, 7.63, 18.995], [4.662, 4.246, 18.884], [0.168, 8.532, 18.919], [2.315, 5.137, 19.121], [4.456, 1.731, 18.851], [4.584, 9.356, 19.073], [-0.058, 5.979, 19.091], [2.152, 2.598, 19.244]]}}], "notes_on_the_results": {"notes": ["in cells 1 and 2 the two interfaces together are rich in the semiconductor's anions, as the search could choose among a face's endings and add atoms; a real contact with fewer to draw on could have another barrier", "the search could add or remove atoms at the chemical potentials given, as if from a reservoir, and the interface energy includes what that gained; had the two crystals been their only source, with pure elements left over, the same cells would give 1.09 J/m², or less if those elements reacted in turn"]}, "run_times": ["structure search with the learned potential PET-MAD, 2 runs (167 to 182 atoms): 947 to 1,164 s each on 16 vCPUs (AMD EPYC).", "r²SCAN relaxation in our DFT code, 2 runs (167 to 182 atoms): 158 to 162 s each on 16 vCPUs (AMD EPYC).", "r²SCAN single point in our DFT code (182 atoms): 260 s on 60 vCPUs (AMD EPYC).", "r²SCAN single point in our DFT code (167 atoms): 360 s on 16 vCPUs (AMD EPYC)."]}